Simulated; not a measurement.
{"formula": "SrCaNF", "space_group": "R3m", "property": "Raman spectrum", "method": {"name": "harmonic modes at Γ, from force constants, Born charges and Raman tensors by perturbation theory in r²SCAN, with Placzek's formula for a powder's areas at 532 nm and 300 K, off resonance", "program": "The DFT code, with our own scripts for the modes, their symmetries and their areas", "known_error": "In our tests on 40 insulators, half of 110 measured Raman lines were met within 1.4%, and nine in ten within 7%; the line of largest area was the one that is measured strongest in 8 of 10 crystals (whose spectra we took from memory), and no efficiency was set against a measured one."}, "notes": ["Strongest means of largest area. Widths aren't calculated, and a narrow line may stand taller.", "Only a few kinds of bond are examined in naming a mode's motion, so it may also stretch others.", "Stability away from Γ wasn't calculated.", "The remaining notes are on the crystal's structure and ground state.", "The gap in r²SCAN is typically 20 to 30% too narrow, by our tests."], "caution": "Some of these results are doubtful; see the notes after them.", "structure": {"cell": {"a": 3.644, "c": 17.791}, "sites": [["Sr", "3a", 0, 0, 0], ["Ca", "3a", 0, 0, 0.4805], ["N", "3a", 0, 0, 0.7462], ["F", "3a", 0, 0, 0.2378]], "relaxed_in": "r²SCAN", "starting_structure": "a calculated one from the Open Quantum Materials Database"}, "values": {"lines_allowed_by_symmetry": 6, "strongest_line_cm-1": 281, "strongest_line_percent_of_area": 77, "strongest_line_efficiency_1e-9_per_cm_per_sr": 810, "total_efficiency_1e-9_per_cm_per_sr": 1100, "lines": [{"frequency_cm-1": 130, "symmetry": "E", "area_percent_of_strongest": 5, "kinetic_energy_and_motion": "F 85%"}, {"frequency_cm-1": 143, "symmetry": "E", "area_percent_of_strongest": 23, "kinetic_energy_and_motion": "Ca 65%, Sr 33%"}, {"frequency_cm-1": 180, "symmetry": "A1", "area_percent_of_strongest": "<1", "kinetic_energy_and_motion": "F 81%"}, {"frequency_cm-1": 281, "symmetry": "A1", "area_percent_of_strongest": 100, "kinetic_energy_and_motion": "Ca 67%, Sr 31%"}, {"frequency_cm-1": 316, "symmetry": "E", "area_percent_of_strongest": 1, "kinetic_energy_and_motion": "N 89%; stretches Ca–N and Sr–N"}, {"frequency_cm-1": 459, "symmetry": "A1", "area_percent_of_strongest": "<1", "kinetic_energy_and_motion": "N 87%; stretches Sr–N and Ca–N"}], "optical_modes_by_where_symmetry_allows_them": {"Raman and infrared": "3A1 + 3E"}, "mean_electronic_permittivity": 4.15}, "ground_state": {"method": "r²SCAN", "program": "dft", "energy_above_hull_meV_per_atom": 21, "magnetic_order": "none"}, "notes_on_the_results": {"notes": ["In the vibration at 281 cm⁻¹, with the largest move of an atom taken as 0.1 Å, the first-order changes of length include +0.04 Å for Ca–N (2.42 Å long), +0.04 Å for Sr–N (2.54 Å long), −0.07 Å for Ca–F (2.65 Å long) and −0.02 Å for Sr–F (2.70 Å long).", "With a least direct gap of only 2.25 eV in r²SCAN, the Raman strengths are rough, and in our test a gap of 1.2 eV gave ZnO the wrong strongest line. They grow fast as a gap narrows, so any error in the gap shows in them, and a laser of 2.33 eV that is near the real gap, or above it, gives other strengths, by resonance.", "Polar modes are given at their transverse frequencies, with only the Raman area that is scattered within about 15 cm⁻¹ of those. Their longitudinal and oblique waves scatter at other frequencies, up to 519 cm⁻¹, and are left out of the lines, the total and the shares."]}, "run_times": {"this_property": ["r²SCAN DFPT Γ-point phonons, permittivity and Born charges with their ground state (4 atoms, 242 k-points, further k-points of its own for the field's response): 27 s on 4 vCPUs (Intel Xeon).", "r²SCAN DFPT Raman tensors and χ⁽²⁾ with their ground state (4 atoms, 7×7×7 k-mesh, further k-points of its own for the field's response): 22 s on 16 vCPUs (AMD EPYC).", "Together these used 7.7 vCPU-minutes."]}}